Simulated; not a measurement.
{"formula": "Ba2AgIn", "space_group": "P4/mmm", "property": "optical response and colour of a metal", "method": {"name": "r²SCAN", "program": "dft", "known_error": "In our tests on 21 metals, its reflectance near 633 nm missed the measured one by 4 percentage points in the median, but by 19 to 28 in copper, TiN and AuAl₂, and in an earlier test by 38 in VN."}, "notes": ["The spectrum is that of independent particles, without local fields or spin–orbit coupling. The free electrons' damping isn't calculated, but taken as 0.1 eV. The transitions between bands are smeared by 0.1 eV, and their lifetimes, which would smooth peaks and dips, are left out.", "A reflectance is a flat surface's at normal incidence, and the colour is that of its mirror reflection in daylight. They and ε are means over polarisations. The film is free-standing and has that mean ε, and the sunlight is AM1.5G. The sphere is far smaller than the wavelength, and a value for a range is a mean over photon energy. The dip is the lowest clear local minimum from 390 to 750 nm, and its place is only rough.", "r²SCAN puts the filled d bands of Ag too high, so any transitions from them begin too low, in a true metal by some tenths of an eV.", "The lowest plasmon is taken as the first energy at which ε₁ rises through zero with an ε₂ under 2, or under 5 if that zero is sharp. The strongest peak of energy loss can lie far higher. Over 8 eV ε₁ often grazes zero, so the plasmon can be many eV wide, and another zero could have counted. Its energy hasn't been tested against measurement."], "structure": {"cell": {"a": 4.07, "c": 8.782}, "sites": [["Ba", "2g", 0, 0, 0.24], ["Ag", "1c", 0.5, 0.5, 0], ["In", "1d", 0.5, 0.5, 0.5]], "relaxed_in": "r²SCAN", "starting_structure": "a calculated one from the Alexandria database"}, "values": {"unscreened_plasma_energy_of_free_electrons_eV": 3.43, "least_unscreened_plasma_energy_over_polarisations_eV": 2.17, "polarisation_of_plasmon_and_onset": "across c", "lowest_plasmon_eV": 8.67, "interband_onset_eV": null, "reflectance_percent": {"450 nm": 57, "550 nm": 53, "633 nm": 45, "650 nm": 45}, "permittivity_at_633_nm": {"ε1": -0.57, "ε2": 11}, "dip_in_reflectance": {"wavelength_nm": 650, "reflectance_percent": 45}, "interband_ε2": {"0.5 eV": 49, "0.75 eV": 33, "1 eV": 23, "1.25 eV": 21, "1.5 eV": 14, "2 eV": 11, "3 eV": 5.4, "5 eV": 4.2}, "plasmonic_quality_−ε1/ε2_at_633_nm": 0.05, "colour_CIELAB": {"L*": 77, "a*": -6, "b*": -4, "C*": 8}, "sunlight_absorbed_by_an_opaque_piece_percent": 41, "daylight_through_a_10_nm_film_percent": 33, "width_of_hyperbolic_range_eV": 0.0, "absorption_of_a_small_sphere_in_water_um2_per_um3": {"400 to 700 nm": 30, "700 to 1350 nm": 9.0}, "mean_interband_ε2_from_800_to_2500_nm": 26}, "ground_state": {"method": "r²SCAN", "program": "dft", "energy_above_hull_meV_per_atom": 52, "magnetic_order": "none"}, "notes_on_the_results": {"notes": ["The free electrons' plasma energy is 3.43 eV (3.9 across c and 2.2 along c). The plasmon is given for light polarised across c, where the crystal conducts best. That polarisation's ε₁ first rises through zero at 1.87 eV, but with an ε₂ of 8.9 that is too damped to count as a plasmon. The lowest zero that is sharp, or has little loss, is the plasmon at 8.67 eV.", "Up to 8 eV, the mean ε₂ of the transitions between bands has local peaks of 14 at 2.2 eV and 4.7 at 4.3 eV. For light polarised across c, the ε₂ of the transitions between bands is already over 1 at 0.3 eV, the lowest energy that is looked at, so no onset is given. A clear window, in which it stays under 1 just above the plasmon, is looked for only where the plasmon lies under 5 eV.", "At 633 nm, by axis, ε is 1.5 + 10i across c and −4.7 + 12i along c. Depending on the polarisation, it reflects 40% across c and 55% along c, a contrast of 14 points by the unrounded values.", "Between 0.5 and 5 eV, a small sphere of it in water absorbs with its most prominent peak at 3.76 eV, where its cross-section for each volume is 86 μm² per μm³ and ε is −1.9 + 3.5i for the polarisation that absorbs most. The sphere's plasmon needs ε₁ near −3.5 and a small ε₂.", "From 1.87 eV to 2.14 eV, ε₁ is negative for one polarisation and positive for another, and that is the widest of several such stretches. But to count as hyperbolic it has to be larger in size than ε₂ in both, and no such range is 0.05 eV wide. Within that stretch it comes nearest at 2.00 eV, where ε is 1.7 + 11i across c and −4.2 + 12i along c.", "The remaining notes are on the crystal's structure and ground state.", "The crystal's relaxation began in space group Pmmm with 4 atoms in the primitive cell, and ended within 0.03 Å of the higher symmetry of space group P4/mmm.", "Another structure of this formula, one from Alexandria in space group P2_1/m, lies 20 meV per atom below the crystal."]}, "run_times": {"this_property": ["r²SCAN single point with independent-particle optics (4 atoms, 432 k-points, 77 bands, k·p interpolation between the k-points): 31 s on 4 vCPUs (Intel Xeon)."]}}